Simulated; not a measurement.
{"formula": "CuCr4O12", "space_group": "C2", "property": "magnetic ground state among collinear orders", "method": {"name": "r²SCAN+U (U = 3 eV on Cu and 1 eV on Cr)", "program": "dft", "known_error": "On oxides and halides with a U in our tests, it told rightly whether a magnet has a net moment or is an antiferromagnet in 158 of 184, missed measured ordered moments by 0.3 μB on average, and gave an order to 10 of 11 that really have none. Its competing phases and elements may have used one too. Put on one zero, their energies agreed within 0.13 meV per atom in nine of ten, but about one magnetic run in fifty ended in another state."}, "notes": ["The moments are spins alone, and a site's is that within a sphere whose radius is about 0.4 of its atom's shortest bond.", "A label such as Cr1 counts that element's sites, in the structure's order.", "The polarisation is averaged over about 0.1 eV."], "caution": "Some of these results are doubtful; see the notes after them.", "values": {"magnetic_order": "ferrimagnetic", "kind_of_order_is_decided_in_this_method": true, "net_moment_μB_per_formula_unit": 1.0, "magnetisation_T": 0.05, "site_moments_μB": {"Cu": -0.58, "Cr1": 0.06, "Cr2": 0.66, "O1": -0.11, "O4": -0.08, "O5": 0.04}, "spin_polarisation_at_fermi_level_percent": 100, "whole_band_gap_of_the_insulating_spin_eV": 2.7, "list_of_orders": [{"order": "the ground state's order (spins opposed in all of the Cr2–Cu pairs at 3.27 Å, all at 3.50 Å and none of the Cu–Cu pairs at 5.63 Å)", "energy_meV_per_magnetic_atom": -60}, {"order": "spins opposed in all of the Cr2–Cu pairs at 3.27 Å, none at 3.50 Å and none of the Cu–Cu pairs at 5.63 Å", "energy_meV_per_magnetic_atom": -57}, {"order": "spins opposed in all of the Cr2–Cu pairs at 3.27 Å, none at 3.50 Å and all of the Cu–Cu pairs at 5.63 Å", "energy_meV_per_magnetic_atom": -56}, {"order": "parallel spins (0.7 μB on Cu)", "energy_meV_per_magnetic_atom": 0}]}, "structure": {"cell": {"a": 9.843, "b": 8.762, "c": 5.66, "beta": 107.18}, "sites": [["Cu", "2a", 0, 0.0063, 0], ["Cr", "4c", 0.2023, 0.4957, 0.4851], ["Cr", "4c", 0.2066, 0.6876, 0.9796], ["O", "4c", 0.1231, 0.1769, 0.9511], ["O", "4c", 0.1298, 0.9914, 0.405], ["O", "4c", 0.1349, 0.583, 0.7008], ["O", "4c", 0.1429, 0.8601, 0.9515], ["O", "4c", 0.1462, 0.3266, 0.4507], ["O", "4c", 0.1481, 0.587, 0.2027]], "relaxed_in": "r²SCAN+U (U = 3 eV on Cu and 1 eV on Cr)", "starting_structure": "a calculated one from the Alexandria database"}, "ground_state": {"method": "r²SCAN+U", "program": "dft", "energy_above_hull_meV_per_atom": 106}, "notes_on_the_results": {"notes": ["By their coarse meshes of k-points, the list's energies can be several meV off.", "Spins are opposed in all of the Cr2–Cu pairs at 3.27 Å and in all at 3.48 Å. The pairs that O bridges at over 140° are Cr–O–Cu at 3.48 Å (149°), all opposed.", "This is the lowest state found from 19 collinear starts. The list's distances and energies, per magnetic atom, are from rougher runs with fewer k-points, on the structure relaxed from parallel spins. With the two compared states relaxed and with the full k-points, this state lies 73 meV per magnetic atom below parallel spins. The list leaves out further states, from −32 up. The atoms that count as magnetic here are all of the Cu and half of the Cr.", "The electrons with a U may settle in several states, and this is the lowest that a search found in this cell.", "It is a half-metal, with its gap in the minority spin.", "The crystal comes out as a metal with its U, which suits insulators: a U favours moments, and an order of charges or orbitals that would open a gap can be missed."]}}